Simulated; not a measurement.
{"formula": "Zr4CSb2As", "space_group": "P-3m1", "property": "electric field gradients and quadrupole couplings", "method": {"name": "r²SCAN", "program": "dft", "known_error": "In our tests on 74 crystals, 83 quadrupole couplings of various elements lay typically 10% from the measured ones, and within 25% four times in five, though small ones can be far off."}, "notes": ["The gradients are for atoms at rest. Vzz is the tensor's principal value of largest size. A coupling is the size of eQVzz/h, for the isotope's tabulated quadrupole moment Q (Stone, IAEA, INDC(NDS)-0833, 2021). A site's number counts its element's sites in the structure's order.", "Spin–orbit coupling is left out, which can move the gradients at and beside Sb. In our tests it moved some heavy elements' by next to nothing, and Bi's in Bi₂Se₃ by over half.", "At Zr1, Zr2, C and Sb, a coarser mesh of k-points may change the gradient by up to a quarter, or by 0.04 × 10²¹ V/m² where it is small."], "caution": "Some of these results are doubtful; see the notes after them.", "structure": {"cell": {"a": 3.695, "c": 13.662}, "sites": [["Zr", "2d", "1/3", "2/3", 0.0861], ["Zr", "2d", "1/3", "2/3", 0.3851], ["C", "1a", 0, 0, 0], ["Sb", "2d", "1/3", "2/3", 0.761], ["As", "1b", 0, 0, 0.5]], "relaxed_in": "r²SCAN", "starting_structure": "a calculated one from the Open Quantum Materials Database"}, "values": {"sites": {"Zr1": {"Vzz_1e21_V_per_m2": 1.01, "asymmetry": 0.0, "isotope": "91Zr", "quadrupole_coupling_size_MHz": 4.31, "highest_NQR_line_MHz": 1.29}, "Zr2": {"Vzz_1e21_V_per_m2": -0.63, "asymmetry": 0.0, "isotope": "91Zr", "quadrupole_coupling_size_MHz": 2.68, "highest_NQR_line_MHz": 0.803}, "C": {"Vzz_1e21_V_per_m2": 0.03}, "Sb": {"Vzz_1e21_V_per_m2": -7.51, "asymmetry": 0.0, "isotope": "121Sb", "quadrupole_coupling_size_MHz": 98.6, "highest_NQR_line_MHz": 29.6}, "As": {"Vzz_1e21_V_per_m2": 1.91, "asymmetry": 0.0, "Vzz_axis": "along c", "isotope": "75As", "quadrupole_coupling_size_MHz": 14.3, "highest_NQR_line_MHz": 7.16}}}, "ground_state": {"method": "r²SCAN", "program": "dft", "energy_above_hull_meV_per_atom": 96, "magnetic_order": "none"}, "notes_on_the_results": {"notes": ["By Löwdin's projections, As's p orbital along the axis of Vzz holds 1.28 electrons, and the two across it 1.29 each on average. These counts move charge from anions to cations, so they compare only between sites with like neighbours, and to about 0.03 electron. In our tests an imbalance of under 0.2 electron followed the gradient poorly.", "At C the asymmetry comes out as 0.00. Only Vzz is given as a value, and it shows only that the gradient is near zero, since in a metal so small a one may be mostly the k-mesh's noise."]}, "run_times": {"this_property": ["r²SCAN single point with electric field gradients, 2 runs (8 atoms): 5 s (1,445 k-points) and 22 s (2,904 k-points) on 16 vCPUs.", "r²SCAN single point (8 atoms, 676 k-points): 32 s on 4 vCPUs (Intel Xeon).", "Together these used 9.3 vCPU-minutes."]}}